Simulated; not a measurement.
{"formula": "Cs2TeBr6", "space_group": "Fm-3m", "property": "relaxed structure and ground state", "method": {"name": "r²SCANh", "program": "dft", "in_general": "The crystal is relaxed with density functional theory in a plane-wave PAW code, using r²SCANh, a hybrid of r²SCAN with a tenth of exact exchange, with spin. DFT starts from a learned potential's guess (PET-MAD or PET-OMat) where that lies near the starting structure, and from the starting structure too where the guess goes far. A few collinear magnetic orders are tried wherever a moment survives, and the relaxation keeps the starting symmetry unless such an order lowers it. All this is at 0 K, for perfectly ordered crystals, without zero-point energy, spin–orbit coupling, a Hubbard U or long-range dispersion forces. Here r²SCAN relaxes each crystal first and searches its magnetic orders. r²SCANh then relaxes it again on a coarser k-mesh, and its energy is corrected to the usual mesh by the change that r²SCAN shows between the two. That leaves an error of about 2 meV per atom in an insulator, and up to 20 in a metal. Where both functionals give a crystal no moments and a gap of over 0.15 eV, and r²SCAN shows that the coarser mesh displaces its structure, that is corrected in the same way."}, "values": {"volume_Å3_per_atom": 37.55, "density_g_per_cm3": 4.29, "formation_energy_eV_per_atom": -1.252, "band_gap_eV": 2.72, "least_direct_gap_eV": 2.96, "magnetic_order": "none"}, "structure": {"cell": {"a": 11.057}, "sites": [["Cs", "8c", 0.25, 0.25, 0.25], ["Te", "4a", 0, 0, 0], ["Br", "24e", 0.2454, 0, 0]], "relaxed_in": "r²SCANh", "starting_structure": "a measured one from the Crystallography Open Database", "before_relaxation": {"space_group": "Fm-3m", "cell": {"a": 10.873}, "sites": [["Cs", "8c", 0.25, 0.25, 0.25], ["Te", "4a", 0, 0, 0], ["Br", "24e", 0.2486, 0, 0]]}}, "measured": ["Measured at an unlisted temperature: a = 10.873 Å (Zeitschrift für Naturforschung B 42, 1273, 1987; COD 7222860). The relaxed volume is 5.2% larger. In the measured cell, the relaxed fractional coordinates put every atom within 0.04 Å of its measured place."], "notes_on_the_results": {"notes": ["Relaxed Cs₂TeBr₆: space group Fm-3m, 9 atoms in the primitive cell, 37.55 Å³ per atom, 4.29 g/cm³", "Neighbours: Cs has 12 Br at 3.91 Å [CsBr₁₂ cuboctahedron]. Te has 6 Br at 2.71 Å [TeBr₆ octahedron]. Br has 1 Te at 2.71 Å and 4 Cs at 3.91 Å.", "Formation energy: −1.252 eV per atom, from bcc Cs (space group Im-3m), trigonal Te (space group P3_121) and solid Br₂ (space group Cmce).", "Magnetism: no moments.", "r²SCAN had relaxed the crystal to 37.71 Å³ per atom.", "Band gap (r²SCANh): 2.72 eV, indirect, from W to L. The least direct gap is 2.96 eV, at L. On this structure r²SCAN's gap is 2.27 eV, and its least direct gap is 2.50 eV."]}, "run_times": {"this_calculation": ["r²SCAN single point, 3 runs (9 atoms): from 6 s (16 k-points) to 12 s (3×3×3 k-mesh, spin-polarised) on 4 vCPUs (Intel Xeon), summing to 27 s.", "r²SCAN relaxation, 2 runs (9 atoms): 19 s (5×5×5 k-mesh, 2 steps) and 27 s (3×3×3 k-mesh, 4 steps) on 4 vCPUs (Intel Xeon).", "r²SCANh relaxation (9 atoms, 16 k-points, 4 steps): 88 s on 16 vCPUs (AMD EPYC).", "r²SCAN single point with band energies, 2 runs (9 atoms, 3×3×3 k-mesh): 11 s (bands at 13 k-points) and 13 s (bands at 22 k-points) on 4 vCPUs (Intel Xeon).", "r²SCANh single point with band energies (9 atoms, 3×3×3 k-mesh, bands at 2 k-points): 34 s on 16 vCPUs (AMD EPYC).", "Together these used 39 vCPU-minutes."]}}